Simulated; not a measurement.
{"formula": "RhGaSb", "space_group": "F-43m", "property": "Bader charges", "method": {"name": "r²SCAN, with Bader's analysis of the density", "program": "our DFT code", "known_error": "In our tests on over 100 crystals, our DFT code's and VASP's mean charges of an element differed by 0.01 e in the median, and by about 0.3 e at most, in perchlorates, where our DFT code's match a calculation with all the electrons."}, "notes": ["A Bader charge is not an oxidation state: in a salt it's usually smaller, and in an alloy it also counts how the atoms share the space.", "Our own script averages the atoms' charges, and gives any maximum of the density on a bond between two like atoms of a non-metal or metalloid to those atoms.", "Electrons between the atoms, as in an electride, count as an atom's unless the density has a maximum there.", "The values leave out spin–orbit coupling."], "structure": {"cell": {"a": 6.127}, "sites": [["Rh", "4a", 0, 0, 0], ["Ga", "4c", 0.25, 0.25, 0.25], ["Sb", "4d", 0.75, 0.75, 0.75]], "relaxed_in": "r²SCAN", "starting_structure": "a calculated one from the Open Quantum Materials Database"}, "values": {"mean_charges_e": {"Rh": -0.86, "Ga": 0.52, "Sb": 0.34}, "mean_basin_volumes_Å3": {"Rh": 19.7, "Ga": 15.3, "Sb": 22.5}}, "ground_state": {"method": "r²SCAN", "program": "our DFT code", "energy_above_hull_meV_per_atom": 118, "magnetic_order": "none"}, "run_times": {"this_property": ["Our DFT code, r²SCAN single point with Bader charges (3 atoms, 15×15×15 k-mesh): 9 s on 4 vCPUs (AMD EPYC)."]}}